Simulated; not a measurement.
{"material": "amorphous SiO₂/largely crystalline HfO₂ with an oxide layer of 50% Ge and 50% La", "family": "dipole layers between amorphous silica and largely crystalline hafnia", "design": {"dopant": "Ge", "codopant": "La", "share": 50}, "added_cations_1e14_per_cm2": {"Ge": 3.63, "La": 3.63}, "method": "Learned potentials made this structure. NEP89 quenched the two films, and PET-MAD relaxed them, and then, with every mass set to 25 u, melted the middle of the stack at 5000 K, held it at 3200 K for 4.5 ps, cooled it to 1400 K in 9 ps and then to 100 K, and relaxed it. r²SCAN at 500 eV (PAW, Γ point, dipole correction) then relaxed it for up to 12 steps, towards 0.12 eV/Å. Atoms tagged 0 stayed where the potentials put them, and those tagged 2 moved as one body. The undoped stacks' and crystalline oxides' values were calculated beforehand in the DFT code, with the same PAW files. A threshold shift is the vacuum step of a blank, which is the same stack with a layer of HfO₂, less this stack's.", "check_against_measurements": "This method missed its check: for six elements, differences between mean shifts were 0.32 V off, where 0.25 was allowed and predicting no change gives 0.44. That supports a large change's direction, and not its size. The other quantities are unchecked. No measured shift was compared for Ge.", "limits": "There is no silicon channel, gate metal or fixed charge, and the layer was put at the interface by hand. The potentials have no explicit long-range electrostatics. PET-MAD's energies favour large dipoles more than r²SCAN's do, so it probably exaggerates differences between layers. The slab's free faces can set its gap. The melt's height is fixed by an assumed volume for each oxide, which the added thickness mostly repeats.", "note": "This is one small glass. Its step scatters from glass to glass by 0.6 to 1.2 V, depending on the layer, so only the mean of many is a prediction. A state's shares are as the DFT code divides it among the atoms, and another division would give other shares.", "zero_of_the_shifts": "The blank only adds HfO₂ to HfO₂, which should shift nothing, yet its vacuum step lies 0.26 ± 0.05 V from that of the stack with no layer, for an unknown cause. So the zero of these shifts is unsure by about that much, and those from the blank were mostly more negative than the measured ones.", "threshold_shift_of_all_cells_V": {"mean": -0.325, "standard_error": 0.071, "cells": 128, "mean_from_the_stack_with_no_layer": -0.06}, "r2SCAN": {"vacuum_step_hafnia_less_silica_eV": -1.412, "slab_gap_eV": 4.424, "highest_filled_state_shares": {"O": 0.94, "Si": 0.0, "Hf": 0.05, "La": 0.0, "Ge": 0.0}, "lowest_empty_state_shares": {"O": 0.44, "Si": 0.01, "Hf": 0.47, "La": 0.05, "Ge": 0.03}, "threshold_shift_V": 0.073, "largest_force_left_eV_per_angstrom": 0.087, "dopants": {"Ge": {"effective_coordination_number": 3.95, "oxygen_bond_angstrom": 1.754, "share_of_its_oxygens_on_Si": 0.38, "share_of_its_oxygens_on_Hf": 0.38}, "La": {"effective_coordination_number": 4.94, "oxygen_bond_angstrom": 2.42, "share_of_its_oxygens_on_Si": 0.31, "share_of_its_oxygens_on_Hf": 0.44}}, "Si_O_Si_bridges": 43, "oxygens_on_one_Si": 10, "O_O_bonds": 0}, "structure_from_the_learned_potentials": {"cell_angstrom": [10.5, 10.5, 30.0], "elements": "O Si O O O O Si O O O Si O O O Si O O Si O Si O Si O O O Si O Si Si O Si Si O O O O Si O O O O O Si O O O O O Si Si Si Si O O O O O O O O Si O O Si Si Si O O Si O Si O Hf O O O Hf Hf Hf O O O Hf Hf O O O Hf Hf O O Hf O O O O Hf O O Hf Hf Hf O O O O O O Hf O Hf O O O O O Hf O Hf Hf O Hf O Hf O O O O O O Hf O Hf O O O O O Hf Hf O O O O O O O La O La O O La O Ge O Ge O Ge O O Ge O O O La", "tags": "1010111101100101101110101000101111011100001000010010101001000001011011002222222111221221121211111221122211222111212121212121212122112212121112111111111111111111111111", "positions_angstrom": [[9.227, 2.317, 13.752], [9.276, 6.598, 9.089], [1.352, 9.493, 10.565], [2.996, 5.014, 5.372], [8.207, 2.029, 11.244], [7.485, 8.484, 13.194], [9.087, 5.769, 12.077], [10.408, 10.089, 12.691], [1.563, 6.036, 7.103], [8.779, 6.344, 10.605], [0.162, 10.459, 11.154], [9.256, 2.443, 7.657], [2.486, 1.594, 9.097], [7.477, 0.4, 13.961], [8.118, 1.306, 7.546], [9.252, 10.335, 10.28], [4.412, 3.802, 12.553], [5.619, 5.34, 8.643], [3.07, 5.838, 11.787], [2.981, 9.477, 10.657], [9.266, 4.179, 11.988], [3.418, 9.474, 7.626], [3.377, 0.12, 11.744], [8.483, 7.932, 8.571], [5.193, 9.576, 13.437], [4.455, 5.193, 6.075], [5.246, 6.572, 5.713], [1.819, 4.564, 6.44], [8.46, 1.313, 14.875], [4.248, 5.209, 7.733], [4.367, 6.619, 11.231], [1.456, 2.535, 9.945], [5.978, 6.935, 14.825], [10.434, 6.406, 12.716], [0.328, 7.123, 9.036], [8.475, 6.73, 16.097], [6.705, 9.914, 12.95], [2.312, 3.459, 10.957], [0.644, 3.569, 8.944], [4.739, 2.2, 7.789], [10.146, 8.079, 6.662], [4.772, 8.794, 7.051], [6.676, 7.06, 13.379], [6.522, 4.073, 8.124], [7.016, 1.912, 6.512], [3.622, 9.763, 9.229], [6.17, 6.789, 8.171], [6.819, 10.373, 11.38], [5.922, 2.996, 7.033], [5.887, 7.631, 6.798], [7.874, 0.7, 10.417], [8.675, 8.676, 7.145], [0.713, 8.984, 16.764], [8.685, 10.321, 7.194], [0.585, 1.538, 10.879], [0.257, 4.085, 6.337], [2.465, 3.141, 6.961], [7.87, 6.004, 13.119], [2.119, 8.528, 7.48], [7.323, 1.287, 8.961], [10.026, 3.853, 7.79], [3.101, 0.407, 6.893], [5.366, 3.873, 5.773], [5.404, 3.165, 13.669], [0.922, 7.451, 7.542], [8.369, 2.955, 12.516], [5.531, 6.87, 12.299], [9.201, 5.213, 8.191], [2.941, 4.289, 12.162], [5.108, 5.612, 10.154], [3.167, 1.871, 7.641], [7.318, 8.254, 6.308], [9.753, 2.426, 23.098], [8.398, 9.43, 24.559], [3.148, 5.926, 24.568], [8.398, 5.926, 24.56], [9.766, 5.925, 23.091], [7.096, 4.174, 24.197], [9.766, 9.428, 23.09], [9.583, 5.949, 20.978], [2.518, 0.305, 14.474], [9.224, 9.392, 20.966], [1.851, 7.676, 24.198], [7.103, 7.677, 24.19], [1.753, 9.532, 20.211], [8.34, 0.69, 22.608], [5.948, 2.428, 24.626], [8.321, 0.777, 20.404], [8.296, 7.613, 20.493], [3.09, 4.169, 22.617], [9.702, 2.47, 20.89], [1.843, 0.678, 24.205], [9.439, 4.286, 18.843], [4.262, 9.414, 20.879], [3.07, 5.477, 16.35], [3.959, 9.806, 16.952], [4.346, 4.201, 16.788], [0.696, 2.426, 24.628], [5.619, 4.174, 22.813], [0.363, 2.457, 18.891], [2.992, 4.09, 20.442], [4.514, 5.927, 23.096], [0.37, 4.174, 22.815], [5.958, 5.932, 24.618], [1.824, 2.293, 20.346], [6.99, 10.386, 19.33], [3.102, 7.679, 22.614], [5.618, 0.68, 22.814], [4.501, 2.428, 23.105], [6.467, 7.909, 19.781], [3.1, 0.746, 20.544], [4.3, 5.955, 20.967], [5.959, 9.425, 24.62], [1.675, 0.774, 18.137], [5.628, 7.678, 22.802], [6.297, 8.519, 17.126], [7.096, 0.679, 24.197], [3.355, 2.381, 16.609], [4.513, 9.428, 23.098], [0.351, 9.351, 18.655], [3.139, 2.429, 24.586], [2.862, 7.764, 20.448], [8.34, 4.168, 22.609], [8.285, 3.997, 20.522], [0.706, 5.93, 24.622], [7.205, 2.475, 20.156], [3.147, 9.43, 24.57], [4.192, 2.462, 21.055], [0.37, 0.681, 22.814], [3.088, 0.69, 22.619], [5.481, 6.103, 19.341], [4.134, 7.63, 18.827], [1.845, 4.174, 24.204], [8.39, 2.428, 24.577], [1.937, 4.264, 13.464], [0.38, 7.677, 22.805], [1.809, 5.959, 20.806], [8.353, 7.679, 22.604], [5.437, 9.4, 18.731], [0.405, 5.906, 19.396], [1.582, 7.45, 18.741], [0.706, 9.424, 24.621], [5.338, 3.917, 15.08], [9.578, 7.652, 18.952], [7.752, 2.267, 15.924], [6.061, 5.663, 17.319], [0.071, 2.751, 16.941], [1.053, 2.176, 15.04], [4.343, 4.38, 18.881], [10.113, 8.81, 14.562], [3.693, 8.042, 10.942], [1.522, 4.273, 18.925], [2.766, 7.748, 16.556], [9.771, 0.631, 18.964], [6.809, 7.059, 16.384], [6.914, 3.323, 13.091], [0.904, 5.645, 14.03], [1.463, 7.16, 14.655], [3.293, 0.835, 17.432], [9.727, 0.458, 15.388], [10.462, 4.637, 15.056], [3.88, 0.267, 13.421], [4.317, 0.787, 18.909], [4.917, 1.637, 13.768], [7.162, 5.626, 20.256], [8.716, 4.263, 16.474]]}, "structure_after_r2SCAN": {"cell_angstrom": [10.5, 10.5, 30.0], "elements": "O Si O O O O Si O O O Si O O O Si O O Si O Si O Si O O O Si O Si Si O Si Si O O O O Si O O O O O Si O O O O O Si Si Si Si O O O O O O O O Si O O Si Si Si O O Si O Si O Hf O O O Hf Hf Hf O O O Hf Hf O O O Hf Hf O O Hf O O O O Hf O O Hf Hf Hf O O O O O O Hf O Hf O O O O O Hf O Hf Hf O Hf O Hf O O O O O O Hf O Hf O O O O O Hf Hf O O O O O O O La O La O O La O Ge O Ge O Ge O O Ge O O O La", "tags": "1010111101100101101110101000101111011100001000010010101001000001011011002222222111221221121211111221122211222111212121212121212122112212121112111111111111111111111111", "positions_angstrom": [[9.256, 2.277, 13.71], [9.276, 6.598, 9.089], [1.346, 9.461, 10.528], [2.996, 5.014, 5.372], [8.405, 2.022, 11.142], [7.503, 8.458, 13.053], [9.095, 5.761, 12.075], [10.421, 10.059, 12.668], [1.563, 6.036, 7.103], [8.796, 6.342, 10.605], [0.156, 10.416, 11.13], [9.256, 2.443, 7.657], [2.486, 1.594, 9.097], [7.493, 0.362, 13.991], [8.118, 1.306, 7.546], [9.257, 10.269, 10.238], [4.459, 3.841, 12.447], [5.619, 5.34, 8.643], [3.019, 5.829, 11.685], [2.966, 9.472, 10.647], [9.348, 4.181, 11.995], [3.418, 9.474, 7.626], [3.344, 0.119, 11.736], [8.483, 7.932, 8.571], [5.239, 9.579, 13.39], [4.455, 5.193, 6.075], [5.246, 6.572, 5.713], [1.819, 4.564, 6.44], [8.515, 1.28, 14.855], [4.248, 5.209, 7.733], [4.342, 6.621, 11.208], [1.44, 2.513, 9.936], [6.073, 7.016, 14.806], [10.411, 6.419, 12.762], [0.328, 7.123, 9.036], [8.763, 6.816, 15.786], [6.758, 9.913, 12.921], [2.304, 3.416, 10.951], [0.644, 3.569, 8.944], [4.739, 2.2, 7.789], [10.146, 8.079, 6.662], [4.772, 8.794, 7.051], [6.677, 7.06, 13.31], [6.522, 4.073, 8.124], [7.016, 1.912, 6.512], [3.622, 9.763, 9.229], [6.17, 6.789, 8.171], [6.845, 10.458, 11.384], [5.922, 2.996, 7.033], [5.887, 7.631, 6.798], [7.924, 0.698, 10.392], [8.675, 8.676, 7.145], [1.005, 9.052, 16.688], [8.685, 10.321, 7.194], [0.586, 1.494, 10.85], [0.257, 4.085, 6.337], [2.465, 3.141, 6.961], [7.81, 5.946, 13.035], [2.119, 8.528, 7.48], [7.323, 1.287, 8.961], [10.026, 3.853, 7.79], [3.101, 0.407, 6.893], [5.366, 3.873, 5.773], [5.468, 3.171, 13.524], [0.922, 7.451, 7.542], [8.457, 2.919, 12.441], [5.442, 6.848, 12.343], [9.201, 5.213, 8.191], [2.966, 4.286, 12.1], [5.122, 5.623, 10.151], [3.167, 1.871, 7.641], [7.318, 8.254, 6.308], [10.205, 2.431, 22.91], [8.85, 9.434, 24.37], [3.599, 5.93, 24.38], [8.849, 5.93, 24.372], [10.217, 5.929, 22.903], [7.548, 4.178, 24.009], [10.217, 9.432, 22.901], [10.023, 5.953, 20.802], [2.628, 0.208, 14.504], [9.708, 9.373, 20.744], [2.303, 7.68, 24.01], [7.554, 7.681, 24.001], [2.16, 9.517, 20.132], [8.791, 0.694, 22.42], [6.4, 2.432, 24.438], [8.734, 0.785, 20.233], [8.704, 7.598, 20.304], [3.541, 4.173, 22.429], [10.136, 2.488, 20.72], [2.295, 0.682, 24.017], [9.874, 4.307, 18.693], [4.697, 9.429, 20.674], [3.388, 5.556, 16.294], [4.34, 9.823, 16.774], [4.614, 4.213, 16.648], [1.147, 2.431, 24.439], [6.07, 4.178, 22.625], [0.778, 2.46, 18.787], [3.432, 4.085, 20.275], [4.965, 5.931, 22.907], [0.821, 4.178, 22.627], [6.409, 5.936, 24.43], [2.238, 2.328, 20.264], [7.406, 10.359, 19.222], [3.554, 7.683, 22.426], [6.069, 0.685, 22.625], [4.953, 2.432, 22.916], [6.862, 7.904, 19.637], [3.5, 0.761, 20.338], [4.744, 5.954, 20.79], [6.41, 9.429, 24.431], [2.142, 0.78, 18.147], [6.08, 7.682, 22.613], [6.758, 8.585, 17.001], [7.548, 0.683, 24.008], [3.626, 2.412, 16.475], [4.964, 9.432, 22.909], [0.704, 9.34, 18.609], [3.591, 2.434, 24.398], [3.292, 7.773, 20.269], [8.792, 4.172, 22.421], [8.714, 4.015, 20.358], [1.158, 5.934, 24.434], [7.655, 2.493, 19.939], [3.599, 9.434, 24.381], [4.634, 2.461, 20.864], [0.821, 0.685, 22.626], [3.54, 0.694, 22.43], [5.894, 6.117, 19.156], [4.548, 7.633, 18.63], [2.296, 4.178, 24.016], [8.842, 2.432, 24.389], [2.006, 4.259, 13.428], [0.832, 7.681, 22.617], [2.245, 5.96, 20.63], [8.805, 7.683, 22.416], [5.836, 9.42, 18.588], [0.849, 5.903, 19.222], [1.984, 7.49, 18.599], [1.157, 9.428, 24.432], [5.539, 3.966, 14.907], [9.96, 7.606, 18.756], [7.865, 2.265, 15.92], [6.498, 5.653, 17.151], [0.344, 2.662, 16.851], [1.14, 2.08, 14.913], [4.764, 4.379, 18.712], [10.216, 8.749, 14.607], [3.689, 8.051, 10.938], [1.953, 4.255, 18.76], [3.06, 7.828, 16.35], [10.176, 0.647, 18.82], [7.122, 7.105, 16.224], [6.944, 3.211, 12.872], [0.964, 5.626, 13.99], [1.588, 7.114, 14.606], [3.683, 0.853, 17.266], [9.784, 0.426, 15.35], [10.562, 4.59, 15.015], [3.931, 0.255, 13.381], [4.753, 0.818, 18.721], [4.888, 1.68, 13.703], [7.605, 5.63, 20.019], [8.896, 4.228, 16.46]]}, "run_times": ["melt and quench of 2 cells with the learned potential PET-MAD, 64 runs (166 atoms): 2,904 to 7,029 s each on 4 vCPUs (AMD EPYC, Intel Xeon).", "r²SCAN relaxation, 128 runs (166 atoms): 100 to 1,535 s each on 16 vCPUs (AMD EPYC, Intel Xeon).", "HSE06 single point, 4 runs (166 atoms): 404 to 807 s each on 16 vCPUs (AMD EPYC, Intel Xeon)."]}